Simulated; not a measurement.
{"formula": "KNpS3", "space_group": "Pm-3m", "property": "plasma frequency and Fermi velocity", "method": {"name": "r²SCAN+rVV10", "program": "The DFT code and BoltzTraP2 26.3.1", "known_error": "In our tests on 28 metals, its plasma frequencies missed the measured ones by 13% in the median and were mostly too high, most of all in the magnets Fe and FeSn, at 1.7 and 2.6 times the measured."}, "notes": ["BoltzTraP2 interpolated the bands from 150 irreducible k-points. The sums over the Fermi surface are at 300 K, without spin–orbit coupling, averaged over magnetic domains. The plasma frequency is Drude's, unscreened. All electrons are taken to have one mean free path λ, which isn't calculated. Correlations that make electrons heavier are left out.", "In reality an actinide's 5f bands are much changed by spin–orbit coupling and by correlation, which are left out, so these figures are only a rough guide wherever those bands reach the Fermi level.", "These are the figures of the magnetic order that is given, and can change much with that order.", "The remaining notes are on the crystal's structure and ground state.", "A partly filled 5f shell has several states in r²SCAN, and a calculation can end in one that is up to 0.1 eV per atom above the lowest, with another gap and another ranking of the magnetic orders.", "The ground state's moments on neptunium are the spins alone, without the orbital moments that spin–orbit coupling brings. The real moments on neptunium, and their order, may be quite different, or they may vanish.", "r²SCAN puts the filled 5f levels of neptunium too high and the empty ones too low, which can close a gap, and then makes its magnetic order unreliable.", "r²SCAN+rVV10 can give a metal moments that are too large, or that the real one lacks, and can choose the wrong order."], "structure": {"cell": {"a": 5.15}, "sites": [["K", "1a", 0, 0, 0], ["Np", "1b", 0.5, 0.5, 0.5], ["S", "3c", 0, 0.5, 0.5]], "relaxed_in": "r²SCAN+rVV10", "starting_structure": "a calculated one from the Alexandria database"}, "values": {"plasma_frequency_eV": 2.0, "rms_fermi_velocity_1e5_m_per_s": 3.27, "resistivity_times_mean_free_path_1e-16_ohm_m2": 45.9, "spin_polarisation_of_current_percent": 100}, "ground_state": {"method": "r²SCAN+rVV10", "program": "dft", "energy_above_hull_meV_per_atom": 186, "magnetic_order": "ferromagnetic"}, "notes_on_the_results": {"notes": ["The mean plasma frequency is 2.00 eV for the majority spin and 0.00 eV for the minority spin, which add in squares. In these sums the two spins have 0.39 and 0.00 states per eV and atom. With one relaxation time, the current's spin polarisation is 100%, in favour of the majority spin."]}, "run_times": {"this_property": ["r²SCAN+rVV10 single point with band energies, 3 runs (5 atoms, 640 k-points, spin-polarised): from 29 s (bands at 70 k-points) to 31 s (bands at 320 k-points) on 16 vCPUs (Intel Xeon), summing to 91 s.", "BoltzTraP2, band interpolation and Boltzmann transport, 2 runs (5 atoms, 9 bands): 4 s (70 irreducible k-points) and 4 s (150 irreducible k-points) on 4 vCPUs (Intel Xeon).", "Together these used 25 vCPU-minutes."]}}